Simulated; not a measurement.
{"formula": "Ca3Ni6SiB2", "space_group": "R-3m", "property": "electric field gradients and quadrupole couplings", "method": {"name": "r²SCAN", "program": "our DFT code", "known_error": "In our tests on 74 crystals, 83 quadrupole couplings of various elements lay typically 10% from the measured ones, and within 25% four times in five, though small ones can be far off."}, "notes": ["The gradients are for atoms at rest. Vzz is the tensor's principal value of largest size. A coupling is the size of eQVzz/h, for the isotope's tabulated quadrupole moment Q (Stone, IAEA, INDC(NDS)-0833, 2021). A site's number counts its element's sites in the structure's order.", "The gradient at Ni is less sure than the known error says. In our repeats of gradients over 0.3 × 10²¹ V/m² that passed our other checks, our DFT code's and VASP's sizes differed by over a quarter at 17 of 48 sites of Ni and 12 of 44 of Ir, against 4% of all others."], "caution": "Some of these results are doubtful; see the notes after them.", "values": {"sites": {"Ca1": {"Vzz_1e21_V_per_m2": 6.26, "asymmetry": 0.0, "isotope": "43Ca", "quadrupole_coupling_size_MHz": 6.17, "highest_NQR_line_MHz": 1.32}, "Ca2": {"Vzz_1e21_V_per_m2": 0.01}, "Ni": {"Vzz_1e21_V_per_m2": -1.57, "asymmetry": 0.66, "isotope": "61Ni", "quadrupole_coupling_size_MHz": 6.14, "highest_NQR_line_MHz": 3.28}, "Si": {"Vzz_1e21_V_per_m2": 1.37, "asymmetry": 0.0}, "B": {"Vzz_1e21_V_per_m2": -0.27, "asymmetry": 0.0, "Vzz_axis": "along c", "isotope": "11B", "quadrupole_coupling_size_MHz": 0.268, "highest_NQR_line_MHz": 0.134}}}, "structure": {"cell": {"a": 5.191, "c": 20.586}, "sites": [["Ca", "3a", 0, 0, 0], ["Ca", "6c", 0, 0, 0.1447], ["Ni", "18h", 0.1625, 0.8375, 0.3988], ["Si", "3b", 0, 0, 0.5], ["B", "6c", 0, 0, 0.3293]], "relaxed_in": "r²SCAN", "starting_structure": "a calculated one, made by putting other elements into a structure from the Materials Project or the Crystallography Open Database and relaxing it with the learned potential PET-OMat"}, "ground_state": {"method": "r²SCAN", "program": "our DFT code", "energy_above_hull_meV_per_atom": 2, "magnetic_order": "none"}, "notes_on_the_results": {"notes": ["By Löwdin's projections, B's p orbital along the axis of Vzz holds 0.99 electrons, and the two across it 0.94 each on average. These counts move charge from anions to cations, so they compare only between sites with like neighbours, and to about 0.03 electron. In our tests an imbalance of under 0.2 electron followed the gradient poorly.", "At Ca1, Ca2, Ni and Si, a coarser mesh of k-points may change the gradient by up to a quarter, or by 0.04 × 10²¹ V/m² where it is small.", "At Ca2 the asymmetry comes out as 0.00, and 43Ca's coupling and highest NQR line as 0.011 and 0.002 MHz. Only Vzz is given as a value, and it shows only that the gradient is near zero, since in a metal so small a one may be mostly the k-mesh's noise."]}, "run_times": {"this_property": ["Our DFT code, r²SCAN single point with electric field gradients (12 atoms, 1,372 k-points): 13 s on 16 vCPUs (AMD EPYC).", "Our DFT code, r²SCAN single point with electric field gradients (12 atoms, 675 k-points): 23 s on 4 vCPUs (AMD EPYC).", "Our DFT code, r²SCAN single point (12 atoms, 675 k-points): 30 s on 4 vCPUs (AMD EPYC).", "Together these used 7.0 vCPU-minutes."]}}